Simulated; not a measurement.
{"series": "the C 1s line of C that is bonded to three Si and one H at an interface, from that of the 4H-SiC there, by the stack", "what_changes": "the stack, and the atom's own place and strain", "about": "These values are gathered from the members' own records, and the series may have further members that aren't given here. A pair of members is compared in the methods that have both. The methods disagree on it if two put it in opposite orders, each by more than any stated margin, and it's otherwise too close to tell if one is within that margin. Signs are counted likewise. A percentage is null where the mean size is within the margin. Agreement between methods doesn't show that they're right.", "quantities": [{"quantity": "its shift, in eV", "methods_and_checks": ["XPS binding energies by ΔSCF in VASP 6.6.1, with plane waves to 420 eV and PAW potentials, in the screened hybrid HSE06, the meta-GGA r²SCAN and the GGA PBEsol, each self-consistent. A binding energy is the total energy with one core electron taken from one atom, less the ground state's, with the atoms held. The valence electrons relax about the hole. The hole is spherical and has no spin, and the other core electrons are frozen, so there are no multiplets, spin–orbit splittings, satellites or widths. The structures were relaxed beforehand in our DFT code's HSE06. The runs have the one k-point (¼, ¼, ¼). The electron leaves the cell, and the hole's periodic images are removed by this study's own solution of Komsa and Pasquarello's model, with the layers' calculated optical permittivities. That leaves a lone hole at its nearest interface, with the thick layer on each side going on for ever, and with any layer of under 8.5 Å between them as it is. No layer has free carriers. Each binding energy is calculated as a difference from the same line in a gas, and put on an absolute scale by the measured C 1s at 290.91 eV in CH₄ (as given in Huang, J. Chem. Theory Comput., 20, 7990, 2024). A shift uses no measured value. The valence edge of 4H-SiC is its bulk's, at the layer's middle in the clean stack, in each functional's own bands, and a crystal's includes spin–orbit coupling. Its distance from this cell's last filled level is our DFT code's, with r²SCAN's for PBEsol. A measurement from the Fermi level is higher by that level's height over the edge. Against measurements, this study's HSE06 values (r²SCAN's at metals) were off on average by 0.32 eV (28.4%) in 55 shifts of atoms at interfaces or defects (with the right sign in 50 of the 51 of 0.3 eV or more), 0.33 eV (12.1%) in 16 shifts between layers (with the right sign in 16 of the 16 of 0.3 eV or more) and 0.42 eV (42% of a typical shift of 1 eV) in 38 lines counted from another element's or from a metal's Fermi level. Our marks are 25% with nine right signs in ten for each of the first two groups, and 0.5 eV for the third. By those, the first misses. Without GeO₂'s values, whose miss led us to change Ge's PAW file, the first group was 0.29 eV (26.6%) off, and the first misses. 49 more measured values have no calculated one. A measured peak's assignment to a bonding is itself often inferred, and some were measured on another shell, as Ga's and Ge's 3d. As a test of the frozen core, HSE06's shifts between gas molecules were set against all-electron ΔSCF in PySCF: C 1s was, on average over 6 shifts, 0.09 eV (2%) off, mostly too large. Each value is one atom's, in one small model, and atoms of one bonding differ by a few tenths of an eV in a glass. The core is frozen but for the hole."], "members": [{"member": "C154 in a stack of nitrided SiO₂ on 4H-SiC(11-20), 0.7 Å into the 4H-SiC from interface 1", "HSE06": 0.44, "r²SCAN": 0.48, "PBEsol": 0.39}, {"member": "C160 in a stack of SiO₂ on 4H-SiC(1-100), 0.2 Å into the 4H-SiC from interface 1", "HSE06": 0.2, "r²SCAN": 0.25, "PBEsol": 0.18}, {"member": "C160 in a stack of SiO₂ on 4H-SiC(11-20), 0.8 Å into the 4H-SiC from interface 1", "HSE06": -0.01, "r²SCAN": 0.03, "PBEsol": -0.02}, {"member": "C181 in a stack of SiO₂ on the polar faces of 4H-SiC (model 2), 0.5 Å into the amorphous SiO₂ from interface 1", "note": "The disorder of so small a cell leaves a built-in field of about 0.6 V/nm in the film, in HSE06, which shifts its levels with depth.", "HSE06": 0.41, "r²SCAN": 0.41, "PBEsol": 0.33}, {"member": "C181 in a stack of SiO₂ on the polar faces of 4H-SiC, 0.5 Å into the amorphous SiO₂ from interface 1", "HSE06": 0.44, "r²SCAN": 0.44, "PBEsol": 0.34}, {"member": "C3 in a stack of SiO₂ on the polar faces of 4H-SiC (model 3), 0.8 Å into the 4H-SiC from interface 2", "HSE06": 0.27, "r²SCAN": 0.3, "PBEsol": 0.23}, {"member": "C3 in a stack of SiO₂ on the polar faces of 4H-SiC (model 4), 0.8 Å into the 4H-SiC from interface 2", "HSE06": 0.25, "r²SCAN": 0.28, "PBEsol": 0.22}, {"member": "C3 in a stack of nitrided SiO₂ on the polar faces of 4H-SiC, 0.9 Å into the 4H-SiC from interface 2", "HSE06": 0.53, "r²SCAN": 0.56, "PBEsol": 0.49}, {"member": "C5 in a stack of Al₂O₃ on 4H-SiC(0001), 0.9 Å into the 4H-SiC from interface 2", "note": "The disorder of so small a cell leaves a built-in field of about 0.9 V/nm in the film, in HSE06, which shifts its levels with depth.", "HSE06": 0.37, "r²SCAN": 0.4, "PBEsol": 0.32}, {"member": "C7 in a stack of SiO₂ on the polar faces of 4H-SiC (model 2), 0.8 Å into the 4H-SiC from interface 2", "note": "The disorder of so small a cell leaves a built-in field of about 0.6 V/nm in the film, in HSE06, which shifts its levels with depth.", "HSE06": 0.24, "r²SCAN": 0.27, "PBEsol": 0.21}, {"member": "C9 in a stack of SiO₂ on the polar faces of 4H-SiC, 0.8 Å into the 4H-SiC from interface 2", "HSE06": 0.17, "r²SCAN": 0.21, "PBEsol": 0.14}], "agreement": {"margin": 0.1, "all methods": {"on_each_member's_sign": {"agree": 10, "disagree": 0, "too_close_to_tell": 1}, "on_each_pair's_order": {"agree": 34, "disagree": 0, "too_close_to_tell": 21}}, "r²SCAN against HSE06": {"on_each_member's_sign": {"agree": 10, "disagree": 0, "too_close_to_tell": 1}, "on_each_pair's_order": {"agree": 36, "disagree": 0, "too_close_to_tell": 19}, "mean_difference": 0.0291, "mean_absolute_difference_as_percent_of_the_mean_size": 9.6, "mean_absolute_difference_in_changes_between_members_as_percent_of_their_mean_size": 9.3}, "PBEsol against HSE06": {"on_each_member's_sign": {"agree": 10, "disagree": 0, "too_close_to_tell": 1}, "on_each_pair's_order": {"agree": 34, "disagree": 0, "too_close_to_tell": 21}, "mean_difference": -0.0436, "mean_absolute_difference_as_percent_of_the_mean_size": 14.4, "mean_absolute_difference_in_changes_between_members_as_percent_of_their_mean_size": 16.1}}}]}